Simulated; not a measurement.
{"material": "amorphous SiO₂/largely crystalline HfO₂ with an oxide layer of 50% B and 50% Zr", "family": "dipole layers between amorphous silica and largely crystalline hafnia", "design": {"dopant": "B", "codopant": "Zr", "share": 50}, "added_cations_1e14_per_cm2": {"B": 3.63, "Zr": 3.63}, "method": "Learned potentials made this structure. NEP89 quenched the two films, and PET-MAD relaxed them, and then, with every mass set to 25 u, melted the middle of the stack at 5000 K, held it at 3200 K for 4.5 ps, cooled it to 1400 K in 9 ps and then to 100 K, and relaxed it. r²SCAN at 500 eV (PAW, Γ point, dipole correction) then relaxed it for up to 12 steps, towards 0.12 eV/Å. Atoms tagged 0 stayed where the potentials put them, and those tagged 2 moved as one body. The undoped stacks' and crystalline oxides' values were calculated beforehand in the DFT code, with the same PAW files. A threshold shift is the vacuum step of a blank, which is the same stack with a layer of HfO₂, less this stack's.", "check_against_measurements": "This method missed its check: for six elements, differences between mean shifts were 0.32 V off, where 0.25 was allowed and predicting no change gives 0.44. That supports a large change's direction, and not its size. The other quantities are unchecked. No measured shift was compared for B. No measured shift was compared for Zr.", "limits": "There is no silicon channel, gate metal or fixed charge, and the layer was put at the interface by hand. The potentials have no explicit long-range electrostatics. PET-MAD's energies favour large dipoles more than r²SCAN's do, so it probably exaggerates differences between layers. The slab's free faces can set its gap. The melt's height is fixed by an assumed volume for each oxide, which the added thickness mostly repeats.", "note": "This is one small glass. Its step scatters from glass to glass by 0.6 to 1.2 V, depending on the layer, so only the mean of many is a prediction. A state's shares are as the DFT code divides it among the atoms, and another division would give other shares.", "zero_of_the_shifts": "The blank only adds HfO₂ to HfO₂, which should shift nothing, yet its vacuum step lies 0.26 ± 0.05 V from that of the stack with no layer, for an unknown cause. So the zero of these shifts is unsure by about that much, and those from the blank were mostly more negative than the measured ones. This layer's mean shift is negative from the blank and positive from the stack with no layer, so the calculation doesn't show which way it moves a threshold.", "threshold_shift_of_all_cells_V": {"mean": -0.126, "standard_error": 0.064, "cells": 127, "mean_from_the_stack_with_no_layer": 0.138}, "r2SCAN": {"vacuum_step_hafnia_less_silica_eV": 0.96, "slab_gap_eV": 3.16, "highest_filled_state_shares": {"O": 0.94, "Si": 0.0, "Hf": 0.05, "B": 0.0, "Zr": 0.01}, "lowest_empty_state_shares": {"O": 0.66, "Si": 0.33, "Hf": 0.0, "B": 0.0, "Zr": 0.0}, "threshold_shift_V": -1.694, "largest_force_left_eV_per_angstrom": 0.635, "dopants": {"B": {"effective_coordination_number": 2.98, "oxygen_bond_angstrom": 1.384, "share_of_its_oxygens_on_Si": 0.33, "share_of_its_oxygens_on_Hf": 0.67}, "Zr": {"effective_coordination_number": 4.89, "oxygen_bond_angstrom": 2.047, "share_of_its_oxygens_on_Si": 0.32, "share_of_its_oxygens_on_Hf": 0.63}}, "Si_O_Si_bridges": 42, "oxygens_on_one_Si": 11, "O_O_bonds": 0}, "structure_from_the_learned_potentials": {"cell_angstrom": [10.5, 10.5, 29.0], "elements": "O O Si O O O O O O O Si O O O Si Si O O Si Si O O Si Si O O Si O Si Si O Si Si Si Si Si O Si Si O Si O Si O O O O O Si O O O O O O Si O O O O O O O Si O O Si O O O O O O Hf Hf Hf O O O Hf O O O O O Hf O O O Hf Hf Hf O O O Hf O O O O O Hf O O O O O O O Hf O O O O Hf O Hf O O Hf Hf O O O Hf O O O O O Hf O Hf Hf Hf Hf O Hf O O O Hf O Hf O O O O O B B O O Zr B Zr Zr O B O O O O Zr O O", "tags": "1010001011010010111101101000001110001111111110101111000010000010000101112211222121112211111212222121121221212212111112122111222222211112111222211111111111111111111111", "positions_angstrom": [[8.418, 8.485, 10.106], [10.096, 2.97, 6.145], [0.501, 0.182, 11.395], [10.276, 7.886, 8.268], [8.275, 9.634, 7.625], [0.673, 5.413, 7.387], [8.54, 5.502, 10.101], [6.567, 9.819, 5.48], [1.197, 6.384, 9.827], [4.2, 2.187, 18.025], [7.968, 6.648, 6.494], [6.531, 5.256, 15.831], [10.433, 0.871, 7.69], [6.603, 4.826, 8.486], [7.488, 8.362, 14.16], [10.237, 1.318, 6.135], [4.762, 5.405, 13.839], [7.874, 1.784, 13.145], [8.417, 1.69, 11.638], [2.346, 5.524, 10.594], [8.426, 7.992, 5.638], [3.333, 2.354, 11.282], [5.444, 4.38, 14.88], [3.906, 7.888, 8.044], [3.797, 6.173, 10.662], [9.047, 0.356, 5.51], [1.273, 0.52, 8.52], [5.052, 3.951, 6.664], [8.095, 9.594, 6.012], [8.754, 8.41, 8.577], [4.385, 3.741, 15.916], [4.743, 7.455, 10.758], [3.086, 2.715, 9.729], [2.573, 0.771, 5.981], [4.541, 2.48, 7.115], [5.128, 10.182, 6.145], [1.798, 0.509, 12.288], [0.653, 4.408, 12.627], [8.469, 9.396, 11.456], [7.588, 8.776, 12.604], [7.203, 6.001, 9.433], [4.753, 8.034, 12.217], [2.533, 1.951, 12.669], [2.587, 4.237, 9.651], [1.895, 5.337, 12.124], [2.347, 10.496, 7.416], [7.828, 4.952, 19.226], [4.578, 6.407, 7.895], [9.224, 4.001, 10.115], [10.391, 4.134, 11.188], [6.238, 6.896, 10.282], [8.104, 2.965, 10.671], [7.896, 7.128, 8.063], [5.435, 1.147, 6.827], [3.135, 2.264, 6.319], [9.962, 4.317, 7.107], [7.84, 0.314, 10.986], [4.354, 2.448, 8.722], [2.32, 7.533, 7.805], [6.473, 6.124, 6.137], [8.878, 5.3, 6.384], [1.109, 0.936, 5.3], [4.236, 8.434, 9.538], [0.96, 6.769, 8.28], [9.624, 3.639, 8.554], [4.681, 8.892, 7.03], [5.628, 5.337, 7.288], [1.841, 1.893, 9.127], [3.78, 10.468, 5.221], [10.04, 1.496, 11.48], [1.323, 2.992, 13.085], [0.881, 10.183, 9.855], [5.845, 5.631, 21.768], [7.1, 2.129, 23.35], [0.898, 2.009, 19.745], [5.756, 1.894, 19.459], [8.568, 5.633, 21.955], [5.846, 2.13, 21.768], [5.808, 0.38, 23.724], [1.979, 9.46, 15.823], [5.806, 7.386, 23.724], [1.589, 0.948, 15.54], [4.96, 3.818, 20.013], [4.669, 7.44, 20.099], [0.553, 3.882, 23.716], [9.685, 7.381, 22.243], [7.987, 6.868, 14.268], [10.025, 9.49, 11.926], [9.805, 3.91, 20.02], [8.548, 0.54, 18.51], [3.436, 1.898, 15.908], [7.102, 9.128, 23.35], [1.985, 8.74, 17.67], [3.321, 2.132, 21.964], [5.849, 9.126, 21.766], [9.683, 3.881, 22.242], [0.554, 0.381, 23.717], [1.937, 0.396, 19.492], [8.57, 9.13, 21.956], [7.87, 2.607, 19.256], [7.234, 0.265, 19.995], [4.432, 7.384, 22.254], [2.038, 7.469, 19.898], [8.25, 7.379, 23.773], [2.995, 3.881, 23.776], [6.676, 6.714, 17.66], [5.807, 3.884, 23.725], [1.969, 3.803, 19.727], [8.248, 3.881, 23.768], [1.845, 9.13, 23.35], [6.561, 1.087, 17.66], [0.553, 7.381, 23.717], [9.789, 9.245, 18.355], [9.408, 6.399, 16.928], [6.064, 5.8, 19.647], [7.402, 9.254, 17.857], [3.497, 7.42, 18.335], [0.596, 5.625, 21.76], [9.278, 3.519, 15.752], [1.846, 5.629, 23.348], [7.102, 5.631, 23.349], [9.946, 0.459, 20.176], [4.708, 0.331, 20.164], [10.194, 1.975, 18.168], [9.684, 0.382, 22.244], [3.318, 9.134, 21.964], [2.994, 0.382, 23.779], [3.319, 5.633, 21.962], [0.593, 2.129, 21.762], [8.25, 0.38, 23.771], [4.434, 0.382, 22.255], [10.286, 5.1, 13.762], [8.548, 7.553, 18.358], [0.894, 9.216, 19.557], [6.001, 9.188, 19.634], [4.435, 3.884, 22.253], [4.532, 5.604, 18.346], [3.348, 4.0, 18.23], [2.055, 5.764, 18.004], [0.595, 9.126, 21.762], [8.566, 2.13, 21.956], [1.847, 2.131, 23.348], [2.993, 7.381, 23.777], [0.934, 5.748, 19.65], [6.332, 1.081, 14.894], [4.828, 8.967, 17.981], [9.955, 7.146, 19.896], [7.244, 7.529, 19.957], [4.74, 6.844, 16.212], [9.41, 9.893, 15.616], [6.841, 2.026, 14.093], [9.321, 0.573, 16.32], [6.425, 3.344, 14.108], [8.95, 5.428, 15.303], [5.942, 6.302, 16.597], [0.142, 2.247, 16.276], [4.406, 7.346, 14.138], [8.171, 9.426, 15.189], [8.493, 3.794, 19.467], [3.546, 1.905, 13.883], [3.96, 10.446, 16.026], [5.963, 8.602, 14.692], [0.037, 9.225, 15.359], [5.989, 10.148, 16.383], [2.695, 8.109, 14.611], [1.964, 3.078, 16.886]]}, "structure_after_r2SCAN": {"cell_angstrom": [10.5, 10.5, 29.0], "elements": "O O Si O O O O O O O Si O O O Si Si O O Si Si O O Si Si O O Si O Si Si O Si Si Si Si Si O Si Si O Si O Si O O O O O Si O O O O O O Si O O O O O O O Si O O Si O O O O O O Hf Hf Hf O O O Hf O O O O O Hf O O O Hf Hf Hf O O O Hf O O O O O Hf O O O O O O O Hf O O O O Hf O Hf O O Hf Hf O O O Hf O O O O O Hf O Hf Hf Hf Hf O Hf O O O Hf O Hf O O O O O B B O O Zr B Zr Zr O B O O O O Zr O O", "tags": "1010001011010010111101101000001110001111111110101111000010000010000101112211222121112211111212222121121221212212111112122111222222211112111222211111111111111111111111", "positions_angstrom": [[8.473, 8.371, 10.1], [10.096, 2.97, 6.145], [0.612, 0.073, 11.402], [10.276, 7.886, 8.268], [8.275, 9.634, 7.625], [0.673, 5.413, 7.387], [8.529, 5.39, 10.153], [6.567, 9.819, 5.48], [1.195, 6.377, 9.828], [4.992, 1.871, 17.719], [7.968, 6.648, 6.494], [6.9, 4.94, 15.697], [10.433, 0.871, 7.69], [6.603, 4.826, 8.486], [7.926, 8.241, 14.156], [10.237, 1.318, 6.135], [5.16, 5.381, 13.678], [7.963, 1.463, 13.179], [8.512, 1.523, 11.673], [2.366, 5.524, 10.584], [8.426, 7.992, 5.638], [3.324, 2.358, 11.196], [5.745, 4.265, 14.686], [3.906, 7.888, 8.044], [3.766, 6.269, 10.694], [9.047, 0.356, 5.51], [1.273, 0.52, 8.52], [5.052, 3.951, 6.664], [8.095, 9.594, 6.012], [8.754, 8.41, 8.577], [4.697, 3.596, 15.699], [4.784, 7.496, 10.751], [3.064, 2.746, 9.675], [2.573, 0.771, 5.981], [4.541, 2.48, 7.115], [5.128, 10.182, 6.145], [1.952, 0.398, 12.218], [0.732, 4.23, 12.575], [8.618, 9.235, 11.463], [7.822, 8.43, 12.549], [7.232, 5.954, 9.464], [4.941, 8.097, 12.187], [2.664, 1.847, 12.604], [2.661, 4.293, 9.571], [1.953, 5.19, 12.091], [2.347, 10.496, 7.416], [8.601, 4.649, 18.921], [4.578, 6.407, 7.895], [9.254, 3.9, 10.14], [10.517, 3.965, 11.098], [6.241, 6.864, 10.244], [8.193, 2.812, 10.716], [7.896, 7.128, 8.063], [5.435, 1.147, 6.827], [3.135, 2.264, 6.319], [9.962, 4.317, 7.107], [7.973, 0.146, 10.992], [4.354, 2.448, 8.722], [2.32, 7.533, 7.805], [6.473, 6.124, 6.137], [8.878, 5.3, 6.384], [1.109, 0.936, 5.3], [4.273, 8.46, 9.517], [0.96, 6.769, 8.28], [9.624, 3.639, 8.554], [4.681, 8.892, 7.03], [5.628, 5.337, 7.288], [1.811, 1.933, 9.07], [3.78, 10.468, 5.221], [10.135, 1.362, 11.548], [1.448, 2.848, 13.106], [0.941, 10.148, 9.827], [6.628, 5.295, 21.532], [7.883, 1.793, 23.113], [1.694, 1.672, 19.502], [6.529, 1.597, 19.255], [9.351, 5.297, 21.718], [6.629, 1.794, 21.531], [6.591, 0.044, 23.488], [2.397, 9.165, 15.707], [6.589, 7.05, 23.487], [2.13, 0.658, 15.336], [5.698, 3.528, 19.757], [5.426, 7.06, 19.825], [1.336, 3.546, 23.479], [10.468, 7.045, 22.006], [8.454, 6.808, 14.49], [10.182, 9.338, 11.892], [10.565, 3.623, 19.779], [9.293, 0.248, 18.308], [4.054, 1.553, 15.658], [7.885, 8.792, 23.113], [2.652, 8.365, 17.498], [4.104, 1.796, 21.727], [6.632, 8.79, 21.53], [10.466, 3.545, 22.005], [1.337, 0.045, 23.48], [2.692, 0.044, 19.217], [9.353, 8.794, 21.719], [8.621, 2.309, 19.084], [7.998, -0.051, 19.805], [5.215, 7.048, 22.017], [2.788, 7.114, 19.706], [9.033, 7.043, 23.536], [3.778, 3.545, 23.539], [7.418, 6.453, 17.388], [6.59, 3.548, 23.488], [2.741, 3.478, 19.489], [9.03, 3.545, 23.532], [2.628, 8.794, 23.113], [7.323, 0.808, 17.481], [1.336, 7.045, 23.48], [10.52, 8.961, 18.105], [10.18, 6.07, 16.825], [6.844, 5.468, 19.414], [8.092, 8.963, 17.648], [4.204, 7.091, 18.112], [1.379, 5.289, 21.523], [9.839, 3.303, 15.747], [2.629, 5.293, 23.112], [7.885, 5.295, 23.113], [10.733, 0.116, 19.951], [5.478, 0.03, 19.926], [10.916, 1.655, 17.99], [10.466, 0.046, 22.007], [4.101, 8.798, 21.727], [3.777, 0.046, 23.542], [4.102, 5.297, 21.726], [1.376, 1.793, 21.525], [9.032, 0.044, 23.534], [5.217, 0.046, 22.018], [10.266, 4.889, 13.621], [9.284, 7.289, 18.149], [1.612, 8.879, 19.354], [6.773, 8.874, 19.443], [5.218, 3.548, 22.016], [5.439, 5.248, 17.934], [4.136, 3.669, 17.962], [2.888, 5.442, 17.808], [1.378, 8.79, 21.525], [9.349, 1.794, 21.719], [2.63, 1.795, 23.111], [3.776, 7.045, 23.54], [1.686, 5.409, 19.43], [6.253, 1.13, 14.916], [5.499, 8.758, 17.83], [10.725, 6.86, 19.667], [8.007, 7.204, 19.744], [5.267, 6.703, 16.109], [9.906, 9.766, 15.393], [6.915, 1.897, 14.018], [9.934, 0.417, 16.127], [6.609, 3.219, 13.797], [9.241, 5.154, 15.4], [6.403, 5.985, 16.568], [0.787, 2.041, 16.111], [4.831, 7.296, 14.105], [8.621, 9.505, 14.904], [9.262, 3.499, 19.228], [3.831, 1.789, 13.657], [4.388, 10.056, 15.859], [6.412, 8.532, 14.676], [0.455, 8.972, 15.171], [6.44, 9.901, 16.372], [3.026, 7.821, 14.457], [2.628, 2.682, 16.793]]}, "run_times": ["melt and quench of 2 cells with the learned potential PET-MAD, 64 runs (166 atoms): 2,030 to 6,661 s each on 4 vCPUs (AMD EPYC, Intel Xeon).", "r²SCAN relaxation, 127 runs (166 atoms): 93 to 760 s each on 16 vCPUs (AMD EPYC, Intel Xeon).", "HSE06 single point, 4 runs (166 atoms): 392 to 608 s each on 16 vCPUs (AMD EPYC)."]}